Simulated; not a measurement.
{"formula": "Ca3TlN", "space_group": "Pm-3m", "property": "Bader charges", "method": {"name": "r²SCAN, with Bader's analysis of the density", "program": "our DFT code", "known_error": "In our tests on over 100 crystals, our DFT code's and VASP's mean charges of an element differed by 0.01 e in the median, and by about 0.3 e at most, in perchlorates, where our DFT code's match a calculation with all the electrons."}, "notes": ["A Bader charge is not an oxidation state: in a salt it's usually smaller, and in an alloy it also counts how the atoms share the space.", "Our own script averages the atoms' charges, and gives any maximum of the density on a bond between two like atoms of a non-metal or metalloid to those atoms.", "Electrons between the atoms, as in an electride, count as an atom's unless the density has a maximum there.", "The values leave out spin–orbit coupling."], "structure": {"cell": {"a": 4.915}, "sites": [["Ca", "3c", 0, 0.5, 0.5], ["Tl", "1a", 0, 0, 0], ["N", "1b", 0.5, 0.5, 0.5]], "relaxed_in": "r²SCAN", "starting_structure": "a calculated one from the Materials Project"}, "values": {"mean_charges_e": {"Ca": 1.35, "Tl": -1.99, "N": -2.07}, "mean_basin_volumes_Å3": {"Ca": 15.0, "Tl": 52.7, "N": 21.1}}, "ground_state": {"method": "r²SCAN", "program": "our DFT code", "energy_above_hull_meV_per_atom": 27, "magnetic_order": "none"}, "run_times": {"this_property": ["Our DFT code, r²SCAN single point with Bader charges (5 atoms, 686 k-points, spin-polarised): 17 s on 4 vCPUs (AMD EPYC)."]}}